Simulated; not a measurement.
{"series": "Groups on a site of S, in monolayer HfS₂", "what_changes": "what is put in", "about": "These values are gathered from the members' own records, and the series may have further members that aren't given here. A pair of members is compared in the methods that have both. The methods disagree on it if two put it in opposite orders, each by more than any stated margin, and it's otherwise too close to tell if one is within that margin. Signs are counted likewise. A percentage is null where the mean size is within the margin. Agreement between methods doesn't show that they're right.", "quantities": [{"quantity": "the neutral defect's formation energy, with every element from its own phase, in eV", "methods_and_checks": ["Plane-wave DFT, of single defects or pairs in free-standing monolayers, in cells of 72 to 252 sites at Γ, with no spin–orbit coupling. Each charge's lowest shape and spin was searched for, and charged cells are corrected to a lone defect. HSE06, r²SCAN+rVV10 and rev-vdW-DF2 are relaxed on their own lattices. The screened hybrid, whose exact exchange follows the sheet's screening, is a single point on HSE06's structure. X_Y is X on a site of Y, v a vacancy, ad an adatom and i an interstitial. The levels missed their lab check, by about 15% of the gap against 12 that were measured on substrates, and ordered those no better than chance. HSE06's type of doping was right in 24 of 26 cases. No formation energy was checked against a measurement."], "members": [{"member": "CH_S", "note": "The defect overlaps its images, so this value depends on the cell's size. In r²SCAN+rVV10 it moves by +0.13 eV from Γ to the zone's boundary. In rev-vdW-DF2 a carrier spreads over the cell, unlike in HSE06.", "HSE06": 4.14, "r²SCAN+rVV10": 3.94, "rev-vdW-DF2": 3.63}, {"member": "CH₂_S", "HSE06": 2.31, "r²SCAN+rVV10": 2.27, "rev-vdW-DF2": 2.25}, {"member": "NH_S", "HSE06": 0.19, "r²SCAN+rVV10": 0.01, "rev-vdW-DF2": 0.04}, {"member": "CH₃_S", "note": "A carrier spreads over the cell, so this value depends on the cell's size. In r²SCAN+rVV10 it moves by +0.08 eV from Γ to the zone's boundary.", "HSE06": 2.55, "r²SCAN+rVV10": 2.36, "rev-vdW-DF2": 2.23}, {"member": "NH₂_S", "note": "A carrier spreads over the cell, so this value depends on the cell's size. In r²SCAN+rVV10 it moves by +0.10 eV from Γ to the zone's boundary.", "HSE06": 1.1, "r²SCAN+rVV10": 0.83, "rev-vdW-DF2": 0.72}, {"member": "OH_S", "note": "A carrier spreads over the cell, so this value depends on the cell's size. In r²SCAN+rVV10 it moves by +0.09 eV from Γ to the zone's boundary.", "HSE06": -1.32, "r²SCAN+rVV10": -1.65, "rev-vdW-DF2": -1.79}, {"member": "NH₃_S", "note": "At the charge 0 the same atoms were 0.8 eV lower as another defect, in HSE06, which isn't counted.", "HSE06": 0.97, "r²SCAN+rVV10": 0.84, "rev-vdW-DF2": 0.81}, {"member": "OH₂_S", "note": "At the charge 0 the same atoms were 1.4 eV lower as another defect, in HSE06, which isn't counted.", "HSE06": -0.94, "r²SCAN+rVV10": -1.09, "rev-vdW-DF2": -1.17}, {"member": "CN_S", "note": "The defect overlaps its images, so this value depends on the cell's size. In r²SCAN+rVV10 it moves by +0.15 eV from Γ to the zone's boundary. In r²SCAN+rVV10 and rev-vdW-DF2 a carrier spreads over the cell, unlike in HSE06.", "HSE06": 3.56, "r²SCAN+rVV10": 3.27, "rev-vdW-DF2": 2.99}, {"member": "CO_S", "note": "At the charge 0 the same atoms were 0.1 eV lower as another defect, in HSE06, which isn't counted.", "HSE06": 1.75, "r²SCAN+rVV10": 1.54, "rev-vdW-DF2": 1.25}, {"member": "N₂_S", "note": "At the charge 0, r²SCAN+rVV10 has another shape or spin than HSE06, and rev-vdW-DF2 starts from that.", "HSE06": 3.3, "r²SCAN+rVV10": 2.87, "rev-vdW-DF2": 2.74}, {"member": "NO_S", "HSE06": -0.39, "r²SCAN+rVV10": -0.87, "rev-vdW-DF2": -0.99}, {"member": "O₂_S", "note": "At the charge 0, r²SCAN+rVV10 has another shape or spin than HSE06, and rev-vdW-DF2 starts from that.", "HSE06": -3.28, "r²SCAN+rVV10": -3.69, "rev-vdW-DF2": -3.82}], "agreement": {"margin": 0.1, "all methods": {"on_each_member's_sign": {"agree": 12, "disagree": 0, "too_close_to_tell": 1}, "on_each_pair's_order": {"agree": 76, "disagree": 0, "too_close_to_tell": 2}}, "r²SCAN+rVV10 against HSE06": {"on_each_member's_sign": {"agree": 12, "disagree": 0, "too_close_to_tell": 1}, "on_each_pair's_order": {"agree": 76, "disagree": 0, "too_close_to_tell": 2}, "mean_difference": -0.255, "mean_absolute_difference_as_percent_of_the_mean_size": 12.8, "mean_absolute_difference_in_changes_between_members_as_percent_of_their_mean_size": 5.9}, "rev-vdW-DF2 against HSE06": {"on_each_member's_sign": {"agree": 12, "disagree": 0, "too_close_to_tell": 1}, "on_each_pair's_order": {"agree": 76, "disagree": 0, "too_close_to_tell": 2}, "mean_difference": -0.388, "mean_absolute_difference_as_percent_of_the_mean_size": 19.6, "mean_absolute_difference_in_changes_between_members_as_percent_of_their_mean_size": 8.4}}}, {"quantity": "the (+1/0) level, in eV above the middle of each method's own gap", "methods_and_checks": ["Plane-wave DFT, of single defects or pairs in free-standing monolayers, in cells of 72 to 252 sites at Γ, with no spin–orbit coupling. Each charge's lowest shape and spin was searched for, and charged cells are corrected to a lone defect. HSE06, r²SCAN+rVV10 and rev-vdW-DF2 are relaxed on their own lattices. The screened hybrid, whose exact exchange follows the sheet's screening, is a single point on HSE06's structure. X_Y is X on a site of Y, v a vacancy, ad an adatom and i an interstitial. The levels missed their lab check, by about 15% of the gap against 12 that were measured on substrates, and ordered those no better than chance. HSE06's type of doping was right in 24 of 26 cases. No formation energy was checked against a measurement."], "members": [{"member": "CH_S", "note": "HSE06's gap is 2.18 eV. In rev-vdW-DF2 a carrier spreads over the cell, unlike in HSE06. In HSE06 the charge 0 is never the lowest (negative U).", "HSE06": 0.14, "screened hybrid": -0.06, "r²SCAN+rVV10": -0.25, "rev-vdW-DF2": -0.37}, {"member": "CH₂_S", "note": "HSE06's gap is 2.18 eV. In HSE06 the charge +1 is never the lowest (negative U).", "HSE06": -1.16, "screened hybrid": -1.14}, {"member": "NH_S", "note": "No such level was found in or near the gap."}, {"member": "CH₃_S", "note": "HSE06's gap is 2.18 eV. A carrier spreads over the cell, so this is a shallow, band-like level whose depth is mostly set by the cell's size, above all in the screened hybrid. In r²SCAN+rVV10 it moves by +0.05 eV from Γ to the zone's boundary.", "HSE06": 0.82, "screened hybrid": 0.85, "r²SCAN+rVV10": 0.58, "rev-vdW-DF2": 0.39}, {"member": "NH₂_S", "note": "HSE06's gap is 2.18 eV. A carrier spreads over the cell, so this is a shallow, band-like level whose depth is mostly set by the cell's size, above all in the screened hybrid. In r²SCAN+rVV10 it moves by +0.06 eV from Γ to the zone's boundary. In the screened hybrid the charge 0 is never the lowest (negative U).", "HSE06": 0.83, "screened hybrid": 0.86, "r²SCAN+rVV10": 0.6, "rev-vdW-DF2": 0.4}, {"member": "OH_S", "note": "HSE06's gap is 2.18 eV. A carrier spreads over the cell, so this is a shallow, band-like level whose depth is mostly set by the cell's size, above all in the screened hybrid. In r²SCAN+rVV10 it moves by +0.06 eV from Γ to the zone's boundary. In the screened hybrid the charge 0 is never the lowest (negative U).", "HSE06": 0.84, "screened hybrid": 0.87, "r²SCAN+rVV10": 0.6, "rev-vdW-DF2": 0.4}, {"member": "NH₃_S", "note": "HSE06's gap is 2.18 eV. A carrier spreads over the cell at one of the two charges, so this value depends on the cell's size. In r²SCAN+rVV10 it moves by -0.11 eV from Γ to the zone's boundary. In HSE06 at the charge 0 the group has parted, so this level includes breaking its bond. At the charge +1, r²SCAN+rVV10 has another shape or spin than HSE06, and rev-vdW-DF2 starts from that. At the charge 0 the same atoms were 0.8 eV lower as another defect, in HSE06, which isn't counted. In HSE06 the charge +1 is never the lowest (negative U).", "HSE06": -0.08, "screened hybrid": -0.24, "r²SCAN+rVV10": -0.12, "rev-vdW-DF2": -0.03}, {"member": "OH₂_S", "note": "HSE06's gap is 2.18 eV. A carrier spreads over the cell at one of the two charges, so this value depends on the cell's size. In r²SCAN+rVV10 it moves by -0.07 eV from Γ to the zone's boundary. At the charge 0 the same atoms were 1.4 eV lower as another defect, in HSE06, which isn't counted. In HSE06 the charge +1 is never the lowest (negative U).", "HSE06": -0.05, "screened hybrid": -0.14, "r²SCAN+rVV10": 0.01, "rev-vdW-DF2": 0.04}, {"member": "CN_S", "note": "HSE06's gap is 2.18 eV. In r²SCAN+rVV10, rev-vdW-DF2 and r²SCAN+rVV10 with spin–orbit coupling a carrier spreads over the cell, unlike in HSE06.", "HSE06": 0.76, "screened hybrid": 0.71, "r²SCAN+rVV10": 0.56, "rev-vdW-DF2": 0.38}, {"member": "CO_S", "note": "HSE06's gap is 2.18 eV. In HSE06 at the charge 0 the group has parted, so this level includes breaking its bond. At the charge +1, r²SCAN+rVV10 has another shape or spin than HSE06, and rev-vdW-DF2 starts from that. At the charge 0 the same atoms were 0.1 eV lower as another defect, in HSE06, which isn't counted. In HSE06 the charge +1 is never the lowest (negative U).", "HSE06": -0.13, "screened hybrid": -0.28, "r²SCAN+rVV10": -0.27, "rev-vdW-DF2": -0.25}, {"member": "N₂_S", "note": "HSE06's gap is 2.18 eV. At the charge 0, r²SCAN+rVV10 has another shape or spin than HSE06, and rev-vdW-DF2 starts from that. In HSE06 the charge +1 is never the lowest (negative U).", "HSE06": 0.11, "screened hybrid": 0.05, "r²SCAN+rVV10": -0.04, "rev-vdW-DF2": -0.01}, {"member": "NO_S", "note": "No such level was found in or near the gap."}, {"member": "O₂_S", "note": "HSE06's gap is 2.18 eV. In HSE06 and the screened hybrid the perfect sheet's own level for trapped holes is deeper than this one or within 0.2 eV of it, so in this step the defect holds them little better, if at all. At the charge 0, r²SCAN+rVV10 has another shape or spin than HSE06, and rev-vdW-DF2 starts from that. At the charge +1 the carrier is lower when spread over the cell in HSE06 and r²SCAN+rVV10, where a higher state that holds it is counted. At the charge +1 the same atoms were 1.0 eV lower as another defect, in r²SCAN+rVV10's rough search, which isn't counted. In HSE06 the charge +1 is never the lowest (negative U).", "HSE06": -1.33, "screened hybrid": -1.35, "r²SCAN+rVV10": -1.33}], "agreement": {"margin": 0.1, "all methods": {"on_each_member's_sign": {"agree": 7, "disagree": 1, "too_close_to_tell": 3}, "on_each_pair's_order": {"agree": 40, "disagree": 3, "too_close_to_tell": 12}}, "screened hybrid against HSE06": {"on_each_member's_sign": {"agree": 7, "disagree": 0, "too_close_to_tell": 4}, "on_each_pair's_order": {"agree": 44, "disagree": 0, "too_close_to_tell": 11}, "mean_difference": -0.0564, "mean_absolute_difference_as_percent_of_the_mean_size": 13.4, "mean_absolute_difference_in_changes_between_members_as_percent_of_their_mean_size": 11.5}, "r²SCAN+rVV10 against HSE06": {"on_each_member's_sign": {"agree": 6, "disagree": 1, "too_close_to_tell": 3}, "on_each_pair's_order": {"agree": 30, "disagree": 2, "too_close_to_tell": 13}, "mean_difference": -0.157, "mean_absolute_difference_as_percent_of_the_mean_size": 33.2, "mean_absolute_difference_in_changes_between_members_as_percent_of_their_mean_size": 21.2}, "rev-vdW-DF2 against HSE06": {"on_each_member's_sign": {"agree": 5, "disagree": 1, "too_close_to_tell": 3}, "on_each_pair's_order": {"agree": 21, "disagree": 3, "too_close_to_tell": 12}, "mean_difference": -0.254, "mean_absolute_difference_as_percent_of_the_mean_size": 68.4, "mean_absolute_difference_in_changes_between_members_as_percent_of_their_mean_size": 53.3}}}, {"quantity": "the (0/-1) level, in eV above the middle of each method's own gap", "methods_and_checks": ["Plane-wave DFT, of single defects or pairs in free-standing monolayers, in cells of 72 to 252 sites at Γ, with no spin–orbit coupling. Each charge's lowest shape and spin was searched for, and charged cells are corrected to a lone defect. HSE06, r²SCAN+rVV10 and rev-vdW-DF2 are relaxed on their own lattices. The screened hybrid, whose exact exchange follows the sheet's screening, is a single point on HSE06's structure. X_Y is X on a site of Y, v a vacancy, ad an adatom and i an interstitial. The levels missed their lab check, by about 15% of the gap against 12 that were measured on substrates, and ordered those no better than chance. HSE06's type of doping was right in 24 of 26 cases. No formation energy was checked against a measurement."], "members": [{"member": "CH_S", "note": "HSE06's gap is 2.18 eV. The defect overlaps its images, so this value depends on the cell's size. In r²SCAN+rVV10 it moves by -0.12 eV from Γ to the zone's boundary. In rev-vdW-DF2 a carrier spreads over the cell, unlike in HSE06. In HSE06 the charge 0 is never the lowest (negative U).", "HSE06": -0.59, "screened hybrid": -0.59, "r²SCAN+rVV10": -0.53, "rev-vdW-DF2": -0.36}, {"member": "CH₂_S", "note": "No such level was found in or near the gap."}, {"member": "NH_S", "note": "No such level was found in or near the gap."}, {"member": "CH₃_S", "note": "No such level was found in or near the gap."}, {"member": "NH₂_S", "note": "HSE06's gap is 2.18 eV. A carrier spreads over the cell at one of the two charges, so this value depends on the cell's size. In r²SCAN+rVV10 it moves by -0.06 eV from Γ to the zone's boundary. In HSE06 at the charge -1 the group has parted, so this level includes breaking its bond. At the charge -1 the same atoms were 0.8 eV lower as another defect, in r²SCAN+rVV10's rough search, which isn't counted. In the screened hybrid the charge 0 is never the lowest (negative U).", "HSE06": 1.0, "screened hybrid": 0.83, "r²SCAN+rVV10": 0.96, "rev-vdW-DF2": 0.97}, {"member": "OH_S", "note": "HSE06's gap is 2.18 eV. A carrier spreads over the cell at one of the two charges, so this value depends on the cell's size. In r²SCAN+rVV10 it moves by -0.05 eV from Γ to the zone's boundary. In HSE06 at the charge -1 the group has parted, so this level includes breaking its bond. In the screened hybrid the charge 0 is never the lowest (negative U).", "HSE06": 0.97, "screened hybrid": 0.78, "r²SCAN+rVV10": 0.94, "rev-vdW-DF2": 0.93}, {"member": "NH₃_S", "note": "No such level was found in or near the gap."}, {"member": "OH₂_S", "note": "No such level was found in or near the gap."}, {"member": "CN_S", "note": "HSE06's gap is 2.18 eV. In r²SCAN+rVV10, rev-vdW-DF2 and r²SCAN+rVV10 with spin–orbit coupling a carrier spreads over the cell, unlike in HSE06.", "HSE06": 0.8, "screened hybrid": 0.78, "r²SCAN+rVV10": 0.74, "rev-vdW-DF2": 0.71}, {"member": "CO_S", "note": "HSE06's gap is 2.18 eV. In HSE06 at the charge 0 the group has parted, so this level includes breaking its bond. At the charge 0 the same atoms were 0.1 eV lower as another defect, in HSE06, which isn't counted.", "HSE06": 0.55, "screened hybrid": 0.47, "r²SCAN+rVV10": 0.4, "rev-vdW-DF2": 0.44}, {"member": "N₂_S", "note": "HSE06's gap is 2.18 eV. At the charge 0, r²SCAN+rVV10 has another shape or spin than HSE06, and rev-vdW-DF2 starts from that. In HSE06 the charge 0 is never the lowest (negative U).", "HSE06": 0.0, "screened hybrid": -0.1, "r²SCAN+rVV10": -0.08, "rev-vdW-DF2": -0.14}, {"member": "NO_S", "note": "HSE06's gap is 2.18 eV.", "HSE06": -0.48, "screened hybrid": -0.5, "r²SCAN+rVV10": -0.5, "rev-vdW-DF2": -0.57}, {"member": "O₂_S", "note": "HSE06's gap is 2.18 eV. A carrier spreads over the cell at one of the two charges, so this value depends on the cell's size. In r²SCAN+rVV10 it moves by +0.09 eV from Γ to the zone's boundary. At the charge 0, r²SCAN+rVV10 has another shape or spin than HSE06, and rev-vdW-DF2 starts from that. In HSE06 the charge -1 is never the lowest (negative U).", "HSE06": 1.35, "screened hybrid": 1.2, "r²SCAN+rVV10": 0.85, "rev-vdW-DF2": 0.57}], "agreement": {"margin": 0.1, "all methods": {"on_each_member's_sign": {"agree": 7, "disagree": 0, "too_close_to_tell": 1}, "on_each_pair's_order": {"agree": 21, "disagree": 4, "too_close_to_tell": 3}}, "screened hybrid against HSE06": {"on_each_member's_sign": {"agree": 7, "disagree": 0, "too_close_to_tell": 1}, "on_each_pair's_order": {"agree": 24, "disagree": 0, "too_close_to_tell": 4}, "mean_difference": -0.0913, "mean_absolute_difference_as_percent_of_the_mean_size": 12.7, "mean_absolute_difference_in_changes_between_members_as_percent_of_their_mean_size": 10.3}, "r²SCAN+rVV10 against HSE06": {"on_each_member's_sign": {"agree": 7, "disagree": 0, "too_close_to_tell": 1}, "on_each_pair's_order": {"agree": 24, "disagree": 1, "too_close_to_tell": 3}, "mean_difference": -0.103, "mean_absolute_difference_as_percent_of_the_mean_size": 16.4, "mean_absolute_difference_in_changes_between_members_as_percent_of_their_mean_size": 19.6}, "rev-vdW-DF2 against HSE06": {"on_each_member's_sign": {"agree": 7, "disagree": 0, "too_close_to_tell": 1}, "on_each_pair's_order": {"agree": 23, "disagree": 4, "too_close_to_tell": 1}, "mean_difference": -0.131, "mean_absolute_difference_as_percent_of_the_mean_size": 26.3, "mean_absolute_difference_in_changes_between_members_as_percent_of_their_mean_size": 32.4}}}]}